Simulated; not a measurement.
{"step": "CCHCHCHCCHCHC* → CHCHCHC* + CCHCHC*", "face": "Rh(111)", "about": "Part of a network of reactions for the thermal atomic layer deposition of Rh on itself. The slab was cut from the crystal at rev-vdW-DF2's lattice (a = 3.811 Å), and is 6.6 Å thick, with its lowest 50% of atoms held. In rev-vdW-DF2's tests of this slab with Cl, CO and an adatom, a finer k-mesh than the energies' moved an energy of adsorption by up to 0.01 eV (0.6%), a wider cell (where the site was the same) by 0.04 eV (2.1%), and more held layers by 0.06 eV (3.0%), where the percentages are of those energies' mean size. The clean slab has no moment in rev-vdW-DF2, but r²SCAN+rVV10 has a magnetic state that is 3 meV an atom lower, which isn't used.", "method": "Plane-wave PAW DFT in our DFT code. rev-vdW-DF2 made the structures and vibrations, from starts that learned potentials proposed, and r²SCAN+rVV10, optB88-vdW and RPBE are single points on those structures. optB88-vdW is close kin to rev-vdW-DF2, so their agreement shows little, and RPBE has no dispersion, so it binds large fragments too weakly. A star marks what is adsorbed. Each fragment is alone in its cell on a clean face, where a film that grows is crowded and rough. Energies are electronic, with no zero-point energy unless they say so. The slab is Rh64, with its lowest 32 atoms held, in a cell of 1.01 nm² by 25 Å, with a dipole correction. Its k-mesh is 2×2 shifted for structures and 3×3 shifted for energies, which are extrapolated from a Gaussian smearing of 0.2 eV. Each energy had a search for lower electronic states. rev-vdW-DF2's also tested for a magnet, and the other methods have spin only where it found one. Wavenumbers are with the slab held still, so by the reduced mass the stretch of a bond to one of its atoms is too low, by up to about half where that atom is much the lighter. Reactants and products are each at their lowest found, and apart, from runs that aren't among those timed here. Atoms count as bonded within 1.22 times the sum of their covalent radii plus 0.1 Å, and hollows of different stacking aren't told apart.", "search": "The learned potential PET-MAD began 18 scans and 40 guesses with the bonds half made, and refined the lowest, which it also tried at 24 other places. Another learned potential climbed from 32 copies of the lowest tops. DFT tried 3 of the lowest paths, and a lower one may exist. Moves between sites and conformers are taken to be faster than the step. One calculator jumped between all these structures, which is the likely cause of any warning on its trajectory's energy.", "known_errors": ["Against 15 barriers of small molecules on Ru, Rh, Ir and NiAl, derived from measurements (three are those of functionals that match molecular beams, one of them RPBE), the mean absolute error was 0.41 eV (46% of the mean size) in rev-vdW-DF2, 0.50 (55%) in r²SCAN+rVV10, 0.35 (39%) in optB88-vdW and 0.16 (18%) in RPBE. On average rev-vdW-DF2 put the 7 from the gas 0.56 eV (77%) too low, the 5 splittings on the surface 0.29 eV (31%) too low and the 3 recombinations 0.28 eV (22%) too high. In rev-vdW-DF2, 29 differences between them of over 0.2 eV (0.87 on average) were 58% off, and 86% had the right sign. So rev-vdW-DF2 missed our pass mark (0.2 eV and 25%, with differences under 50% off and 85% right in sign). RPBE met it. Trends between faces are barely tested. No measured case had a halogen, a precursor or a large ligand, or was on Mo or a silicide.", "A random 162 steps were searched again on PET-MAD alone, about three times as hard and from another seed. In rev-vdW-DF2 its top was over 0.1 eV lower (about 14% of a typical barrier) in 24, and that much higher in 11. Only 10 of the lower ones were converged saddles that lead to the products, and those were at most 0.5 eV lower.", "As a test of the program alone, VASP made r²SCAN+rVV10 single points on the same structures for 1099 steps of smaller fragments without spin. Its barriers differed from our DFT code's by a mean 0.004 eV (0.6% of their mean size), and by at most 0.03."], "outcome": "The top is a saddle that was converged on DFT's forces, with a negative curvature along its mode. DFT relaxations from its two sides gave the structures before and after it. Those could stop at 0.05 eV/Å, so either may be a shelf and no true minimum.", "top_above_the_reactants_eV": {"rev-vdW-DF2": 1.37, "r²SCAN+rVV10": 1.45, "optB88-vdW": 1.34, "RPBE": 1.23, "range": "0.22 eV, 16% of their mean size (0.11 eV without RPBE)"}, "reaction_energy_eV": {"rev-vdW-DF2": 0.26, "r²SCAN+rVV10": 0.2, "optB88-vdW": 0.35, "RPBE": 0.24, "range": "0.15 eV, 57% of their mean size (0.15 eV without RPBE)", "signs": "agree"}, "rates": {"about": "By transition-state theory, at kT/h over the highest in free energy of the top and the two sides, with no tunnelling, diffusion or count of equivalent paths. Where two fragments meet, a constant is per site, and is to be multiplied by both coverages. The adsorbate's atoms vibrate harmonically on a rigid slab, with imaginary modes and those under 50 cm⁻¹ raised to that, which understates the entropy of what is loosely bound.", "°C": [200, 300, 400], "forward": {"rev-vdW-DF2_zero_point_change_to_the_top_eV": -0.09, "rev-vdW-DF2_prefactor_over_the_top_at_300_°C_per_s": "2.4e+13", "log10_rate_constant_per_s": {"rev-vdW-DF2": [-0.4, 2.1, 3.9], "r²SCAN+rVV10": [-1.3, 1.4, 3.2], "optB88-vdW": [-0.1, 2.3, 4.1], "RPBE": [1.1, 3.3, 4.9], "range": [2.4, 1.9, 1.7], "range_without_RPBE": [1.2, 0.9, 0.9]}}, "backward": {"rev-vdW-DF2_zero_point_change_to_the_top_eV": 0.02, "rev-vdW-DF2_prefactor_over_the_top_at_300_°C_per_s": "1.1e+13", "log10_rate_constant_per_s": {"rev-vdW-DF2": [1.0, 3.1, 4.6], "r²SCAN+rVV10": [-0.5, 1.9, 3.6], "optB88-vdW": [2.3, 4.2, 5.6], "RPBE": [2.3, 4.2, 5.5], "range": [2.8, 2.3, 2.0], "range_without_RPBE": [2.8, 2.3, 2.0]}}}, "in_rev-vdW-DF2": {"apart": {"CCHCHCHCCHCHC*": "C to 3 Rh (×2); C to 1 Rh (×5); C to 2 Rh", "CHCHCHC*": "C to 3 Rh (×2); C to 1 Rh (×2)", "CCHCHC*": "C to 3 Rh (×2); C to 1 Rh (×2)"}, "along_the_path": {"before": {"eV_against_the_top_on_the_structures_mesh": -0.7, "parting_C6–C7_Å": 1.48, "bonded": "C to 3 Rh (×3); C to 1 Rh (×3)"}, "top": {"eV_against_the_top_on_the_structures_mesh": 0.0, "parting_C6–C7_Å": 1.98, "bonded": "C to 3 Rh (×3); C to 1 Rh (×4)"}, "after": {"eV_against_the_top_on_the_structures_mesh": -0.69, "parting_C6–C7_Å": 3.22, "bonded": "C to 3 Rh (×4); C to 1 Rh (×2)"}}, "at_the_top": {"bonds_to_the_slab_Å": {"C1–Rh(s)": [1.96, 2.0, 2.03], "C2–Rh(s)": [2.26], "C4–Rh(s)": [2.27], "C6–Rh(s)": [1.98, 2.0, 2.06], "C7–Rh(s)": [2.05], "C11–Rh(s)": [2.4], "C13–Rh(s)": [1.95, 1.96, 2.04]}, "own_bonds_Å": {"C1–C2": 1.43, "C2–C4": 1.46, "C4–C6": 1.44, "C7–C9": 1.38, "C9–C11": 1.44, "C11–C13": 1.41}, "bader_charge_e": -0.94, "bader_charges_e": {"C1": -0.34, "C2": -0.05, "C4": -0.04, "C6": -0.28, "C7": -0.13, "C9": 0.0, "C11": -0.05, "C13": -0.33}, "work_function_eV": {"clean": 5.43, "with_it": 4.46}, "d_band_centre_of_the_bonded_atoms_when_clean_eV": -1.77, "largest_move_of_a_slab_atom_Å": 0.23, "wavenumbers_cm-1": "259i 123 201 228 248 291 356 358 378 420 442 463 471 507 537 557 693 738 742 745 823 848 899 977 982 1104 1126 1153 1178 1245 1255 1327 1350 1445 2997 3027 3035 3052 3069", "structure_Å": "C1 0.00 0.00 1.26; C2 -1.12 -0.01 2.14; H3 -1.31 -0.78 2.89; C4 -1.85 1.26 2.17; H5 -2.57 1.47 2.97; C6 -1.26 2.28 1.35; C7 -1.23 4.03 2.26; H8 -2.16 3.96 2.84; C9 -0.06 4.25 2.95; H10 -0.09 4.16 4.04; C11 1.21 4.58 2.37; H12 2.11 4.40 2.97; C13 1.33 5.48 1.29; Rh(s) -1.41 -0.82 0.05; Rh(s) 0.08 1.60 0.05; Rh(s) 1.39 -0.80 0.13; Rh(s) -2.73 1.53 0.10; Rh(s) -1.38 3.93 0.22; Rh(s) 1.43 3.83 0.10; Rh(s) 2.72 6.22 0.11; Rh(s) -0.01 6.25 0.08"}}, "run_times": ["a search for a fragment's poses with the learned potential PET-MAD (77 atoms): 469 s on 16 vCPUs (AMD EPYC).", "a search for a step's saddles with the learned potential PET-MAD (77 atoms): 455 s on 16 vCPUs (AMD EPYC).", "rev-vdW-DF2 search for a saddle and its ends in our DFT code, with the learned potential PET-MAD choosing the steps, 2 runs (77 atoms): 552 to 889 s each on 16 vCPUs (AMD EPYC).", "rev-vdW-DF2 relaxation of a slab in our DFT code (64 atoms): 27 s on 16 vCPUs (AMD EPYC).", "rev-vdW-DF2 single point on a slab in our DFT code, with a search for lower electronic states, 3 runs (64 to 77 atoms): 18 to 367 s each on 16 vCPUs (AMD EPYC).", "r²SCAN+rVV10 single point on a slab in our DFT code, with a search for lower electronic states, 2 runs (64 to 77 atoms): 101 to 226 s each on 16 vCPUs (AMD EPYC).", "optB88-vdW single point on a slab in our DFT code, with a search for lower electronic states, 2 runs (64 to 77 atoms): 40 to 82 s each on 16 vCPUs (AMD EPYC).", "RPBE single point on a slab in our DFT code, with a search for lower electronic states, 2 runs (64 to 77 atoms): 29 to 68 s each on 16 vCPUs (AMD EPYC).", "searches for saddles and their ends with a learned potential, and not DFT (77 atoms): 17 s on one shared H100.", "rev-vdW-DF2 force constants of an adsorbate by finite differences in our DFT code, 3 runs (77 atoms): 416 to 552 s each on 16 vCPUs (AMD EPYC)."]}